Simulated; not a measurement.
{"property": "segregation of a dopant, solute or vacancy to a planar fault", "host": "Pt", "host_structure": "fcc", "fault": "intrinsic stacking fault on (1 1 1)", "guest": "Be on a site of Pt", "series": ["Guests on sites of Pt at the intrinsic stacking fault on (1 1 1) in fcc Pt"], "definition": "A segregation energy is that of the cell with the guest at a site, less that with it at the reference, 12.6 Å from the fault's middle. A negative one means that the fault binds the guest.", "method": "r²SCAN, with plane waves and PAW, in a fixed periodic cell of 132 sites, in which the faults lie 25 Å apart and the guest 9.7 Å from its images. The learned potential PET-MAD, which knows no charge, relaxed 15 starts, with the guest or its neighbours pushed off each site. r²SCAN relaxed every atom, from each ideal site and from a form off it, keeping each start's symmetry. The plane waves faded out smoothly about a cutoff of 570 eV, with Gaussian smearing of 0.2 eV, and energies are taken to zero width. It was relaxed on 4×4×1 k-points, and its energy is on 7×7×2. The DFT code's search for lower electronic states ran on each final structure, on the coarser mesh, and included magnetic ones. PBEsol and RPBE repeated the main sites as single points on r²SCAN's structures, at 330 and 330 eV. The structures were scaled by 0.994 for PBEsol and 1.013 for RPBE, which brings the pure host to that functional's own volume. There is no spin–orbit coupling, and no vibration or temperature. Neighbours are listed out to 3.40 Å, or to 1.22 times the nearest one's distance if that is more.", "known_errors": "No segregation energy has been checked directly. The changes that they imply in an intrinsic fault's energy missed their check against four measured alloys of Cu and Ag, with 5 to 10% of solute: all fell, as measured, but the median error was 75% (8 mJ/m²), and the three of Cu fell too far. Wider or longer cells, or denser k-meshes, moved the energies of ten substitutional solutes in nonmagnetic elemental metals by 0.005 eV (5%) on average, and at most by 0.02. Larger cells weren't tried in compounds. A search with three times the starts and no symmetry changed one of 13 cases drawn at random, none of them an interstitial, by over 0.01 eV. That was Ni in TiN, by 0.06, which can leave its site in several directions. A metal's expansion is an estimate, corrected by the finer mesh's stress and a guessed stiffness, and can differ by 0.05 Å from its relaxed structure's.", "doubts": ["Some of these results are doubtful; see the notes after them."], "segregation_energy_on_the_site_nearest_the_fault's_middle_eV": {"r2SCAN": 0.091, "PBEsol": 0.068, "RPBE": 0.064}, "agreement": "The methods agree on the sign. They span 0.027, or 36% of their mean size.", "lowest_site_near_the_fault": {"height_ang": -5.73, "segregation_energy_eV": {"r2SCAN": -0.036, "PBEsol": -0.023, "RPBE": -0.028}}, "sites": [{"height_ang": -1.17, "segregation_energy_eV": {"r2SCAN": 0.091, "PBEsol": 0.068, "RPBE": 0.064}, "r2SCAN": {"without_the_guest": {"stacking": "hexagonal", "neighbours_ang": "6 Pt at 2.787, 3 Pt at 2.806, 3 Pt at 2.832", "bader_charge_e": -0.01}, "neighbours_ang": "3 Pt at 2.563, 6 Pt at 2.728, 3 Pt at 2.925", "move_off_the_site_ang": 0.25, "bader_charge_e": 1.62, "segregation_on_the_coarser_mesh_eV": 0.098}}, {"height_ang": -3.46, "segregation_energy_eV": {"r2SCAN": -0.011, "PBEsol": -0.013, "RPBE": -0.014}, "r2SCAN": {"without_the_guest": {"stacking": "cubic", "neighbours_ang": "3 Pt at 2.781, 6 Pt at 2.787, 3 Pt at 2.806", "bader_charge_e": 0.01}, "neighbours_ang": "3 Pt at 2.575, 4 Pt at 2.731, 2 Pt at 2.734, 3 Pt at 2.862", "move_off_the_site_ang": 0.21, "bader_charge_e": 1.63, "segregation_on_the_coarser_mesh_eV": -0.023}}, {"height_ang": -5.73, "segregation_energy_eV": {"r2SCAN": -0.036, "PBEsol": -0.023, "RPBE": -0.028}, "r2SCAN": {"without_the_guest": {"stacking": "cubic", "neighbours_ang": "6 Pt at 2.783, 6 Pt at 2.787", "bader_charge_e": 0.0}, "neighbours_ang": "1 Pt at 2.641, 2 Pt at 2.646, 2 Pt at 2.720, 2 Pt at 2.726, 2 Pt at 2.732, 2 Pt at 2.747, 1 Pt at 2.753", "move_off_the_site_ang": 0.06, "bader_charge_e": 1.63, "segregation_on_the_coarser_mesh_eV": -0.071}}, {"height_ang": -10.28, "segregation_energy_eV": {"r2SCAN": 0.0}, "r2SCAN": {"without_the_guest": {"stacking": "cubic", "neighbours_ang": "12 Pt at 2.787", "bader_charge_e": 0.0}, "neighbours_ang": "3 Pt at 2.696, 3 Pt at 2.708, 4 Pt at 2.724, 2 Pt at 2.730", "move_off_the_site_ang": 0.01, "bader_charge_e": 1.63, "segregation_on_the_coarser_mesh_eV": -0.007}}, {"height_ang": -12.56, "role": "the reference", "stands_at_eV": 0.0, "r2SCAN": {"without_the_guest": {"stacking": "cubic", "neighbours_ang": "12 Pt at 2.787", "bader_charge_e": 0.0}, "neighbours_ang": "5 Pt at 2.703, 1 Pt at 2.706, 4 Pt at 2.724, 2 Pt at 2.729", "move_off_the_site_ang": 0.0, "bader_charge_e": 1.63}}], "change_in_the_fault's_energy_for_each_percent_of_those_sites_mJ_per_m2": {"about": "It's an estimate for dilute guests spread at random, with no segregation. One part sums the energies on the 6 atomic planes of Pt nearest the fault, and is uncertain by about 0.7, from the reference alone. The other is from the fault's own stress, as each per cent changes the lattice by −0.111%, taken as alike along all axes.", "r2SCAN": -2.4, "its_parts": {"from_the_sites": 2.1, "from_the_lattice": -4.5}}, "relaxation_volume_at_the_reference_from_the_cell's_pressure_r2SCAN_ang3": -5.1, "clean_fault_r2SCAN": {"energy_mJ_per_m2": 336, "expansion_along_the_normal_ang": 0.08, "volume_for_each_site_ang3": 15.36}, "perfect_crystal_r2SCAN": {"space_group": "Fm-3m (225)", "unstrained_cell_to_which_the_indices_refer": {"a_ang": 3.942, "b_ang": 3.942, "c_ang": 3.942, "alpha": 90.0, "beta": 90.0, "gamma": 90.0}, "bulk_modulus_at_fixed_shape_and_sites_GPa": 271}, "structures_r2SCAN": {"about": "The atoms are those nearest the guest, in Å from it, with z along the fault's normal.", "cell_ang": [[8.361, -4.827, 0.0], [0.0, 9.655, 0.0], [0.0, 0.0, 25.116]], "at_a_height_of_-1.17_ang": ["Be 0.000 0.000 0.000", "Pt 1.380 0.797 2.007", "Pt -0.001 -1.595 2.007", "Pt -1.382 0.797 2.007", "Pt 2.715 -0.016 -0.252", "Pt 1.343 2.359 -0.252", "Pt 1.370 -2.345 -0.252", "Pt -1.346 2.359 -0.252", "Pt -1.373 -2.345 -0.252", "Pt -2.717 -0.016 -0.252", "Pt 1.358 0.784 -2.469", "Pt -0.001 -1.570 -2.469", "Pt -1.360 0.784 -2.469", "Pt 2.809 -1.623 2.068", "Pt -0.001 3.244 2.068", "Pt -2.811 -1.623 2.068", "Pt 2.813 -1.625 -2.539", "Pt -0.001 3.249 -2.539", "Pt -2.815 -1.625 -2.539", "Pt -0.001 0.000 4.332", "Pt 2.767 3.215 2.062", "Pt 4.168 0.790 2.062", "Pt 1.399 -4.005 2.062", "Pt -1.401 -4.005 2.062", "Pt -4.170 0.790 2.062", "Pt -2.769 3.215 2.062", "Pt 4.162 2.403 -0.257", "Pt -0.001 -4.808 -0.257", "Pt -4.165 2.403 -0.257", "Pt 2.757 3.207 -2.540"], "at_the_reference": ["Be 0.000 0.000 0.000", "Pt 0.000 1.564 2.202", "Pt 1.357 0.781 -2.203", "Pt -1.357 -0.786 2.202", "Pt 1.357 -0.786 2.202", "Pt -1.357 0.781 -2.204", "Pt 0.000 -1.570 -2.204", "Pt 1.363 2.358 -0.001", "Pt -1.363 2.358 -0.001", "Pt 2.726 -0.003 -0.001", "Pt -2.726 -0.003 -0.001", "Pt -1.363 -2.364 -0.001", "Pt 1.363 -2.364 -0.001", "Pt 2.813 1.621 2.267", "Pt -2.812 1.621 2.267", "Pt 0.000 3.244 -2.269", "Pt -2.812 -1.627 -2.269", "Pt 0.000 -3.250 2.267", "Pt 2.813 -1.627 -2.269", "Pt 1.394 0.802 4.506", "Pt -1.393 0.802 4.506", "Pt 0.000 -1.612 4.506", "Pt 0.000 1.606 -4.507", "Pt -1.393 -0.807 -4.508", "Pt 1.394 -0.807 -4.508", "Pt -1.398 3.988 2.259", "Pt 1.399 3.988 2.259", "Pt -2.757 3.204 -2.261", "Pt 2.757 3.204 -2.261", "Pt -4.155 -0.787 2.259"]}, "notes_on_the_results": {"doubts": ["The lowest form found isn't the same at every site, so a lower one may have been missed at some."]}, "run_times": ["r²SCAN relaxation of the perfect crystal, in the DFT code (1 atoms): 16 s on 8 vCPUs (AMD EPYC).", "r²SCAN relaxation of a fault, with single points of it and of the perfect crystal, in the DFT code (11 atoms): 445 s on 16 vCPUs (AMD EPYC).", "a search of a guest's sites and forms on the learned potential PET-MAD (132 atoms): 74 s on 16 vCPUs (AMD EPYC).", "r²SCAN runs of the wide cell without a guest, in the DFT code, 2 runs (132 atoms): 100 to 540 s each on 16 vCPUs (AMD EPYC, Intel Xeon 6975P-C).", "r²SCAN relaxation and single point of a guest at one site, in the DFT code, 7 runs (132 atoms): 2,196 to 7,380 s each on 16 vCPUs (AMD EPYC, AMD EPYC 9755, Intel Xeon, Intel Xeon 6975P-C).", "r²SCAN relaxation and single point of a guest at one site, in the DFT code, 2 runs (132 atoms): 107 to 109 s each on one H100.", "r²SCAN relaxation and single point of a guest at one site, in the DFT code (132 atoms): 5,348 s on 32 vCPUs (Intel Xeon).", "PBEsol search for the perfect crystal's volume, in the DFT code (1 atoms): 5 s on 8 vCPUs (AMD EPYC).", "PBEsol single points on r²SCAN's structures, in the DFT code, 4 runs (132 atoms): 864 to 2,346 s each on 16 vCPUs (AMD EPYC, Intel Xeon).", "RPBE search for the perfect crystal's volume, in the DFT code (1 atoms): 5 s on 8 vCPUs (AMD EPYC).", "RPBE single points on r²SCAN's structures, in the DFT code, 4 runs (132 atoms): 919 to 2,179 s each on 16 vCPUs (AMD EPYC, AMD EPYC 9755, Intel Xeon)."]}